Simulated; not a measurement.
{"formula": "ZrSe2", "space_group": "R-3m", "property": "Seebeck coefficient against doping and temperature", "of": {"carriers": "holes"}, "method": {"name": "Boltzmann equation at a constant relaxation time, on r²SCAN's bands with spin–orbit coupling and without rVV10", "program": "The DFT code and BoltzTraP2 26.3.1", "known_error": "In our tests on 18 doped crystals with gaps under 1 eV in r²SCAN, it missed 76 measured coefficients by 24 μV/K in the median, and nine in ten by under 100."}, "notes": ["BoltzTraP2 interpolated the bands from 316 k-points that symmetry leaves distinct, and misses further points near the edges by about 1 meV.", "Each mass is that of one parabolic band with as many holes and the same conductivity or Seebeck coefficient. Those are of the holes alone, and count the undoped crystal's own among them.", "The values without an axis are for grains of all orientations side by side.", "While one sign of carrier conducts, the coefficient depends on how the relaxation time changes with energy, and not on its length. The second set of values has scattering in proportion to the density of states, which in doped crystals missed measurements by more, nearly always falling short, and sometimes had the wrong sign.", "Doping only moves the Fermi level in the static crystal's bands, which is crude at 10²¹ per cm³. Phonon drag and polarons are left out, and whether the crystal can be so doped or so heated isn't calculated."], "caution": "Some of these results are doubtful; see the notes after them.", "values": {"net_doping_per_cm3": [1e+18, 1e+19, 1e+20, 1e+21], "seebeck_coefficient_microvolt_per_K": {"300 K": [418, 234, 112, 31], "600 K": [158, 346, 192, 65], "900 K": [-22, 124, 237, 97]}, "seebeck_coefficient_with_scattering_by_density_of_states_microvolt_per_K": {"300 K": [330, 145, 31, 12], "600 K": [266, 248, 97, 30], "900 K": [99, 170, 149, 49]}, "seebeck_coefficient_by_axis_microvolt_per_K": {"a": {"300 K": [411, 226, 102, 32], "600 K": [159, 335, 182, 67], "900 K": [-34, 112, 230, 100]}, "c": {"300 K": [521, 336, 170, 25], "600 K": [152, 413, 237, 56], "900 K": [32, 177, 264, 86]}}, "conductivity_over_relaxation_time_1e18_per_ohm_m_s": {"300 K": [0.08, 0.76, 5.9, 39], "600 K": [0.16, 0.61, 5.3, 38], "900 K": [1.1, 1.2, 4.8, 37]}, "conductivity_over_relaxation_time_by_axis_1e18_per_ohm_m_s": {"a": {"300 K": [0.11, 1.1, 7.6, 44], "600 K": [0.2, 0.78, 6.5, 43], "900 K": [1.3, 1.4, 5.8, 42]}, "c": {"300 K": [0.015, 0.17, 2.7, 29], "600 K": [0.072, 0.27, 2.9, 27], "900 K": [0.56, 0.63, 2.9, 25]}}, "undoped_seebeck_coefficient_microvolt_per_K": {"300 K": 53, "600 K": -23, "900 K": -40}, "undoped_seebeck_coefficient_with_scattering_by_density_of_states_microvolt_per_K": {"300 K": 497, "600 K": 184, "900 K": 87}, "undoped_seebeck_coefficient_by_axis_microvolt_per_K": {"a": {"300 K": 112, "600 K": -17, "900 K": -52}, "c": {"300 K": -383, "600 K": -50, "900 K": 14}}, "undoped_conductivity_over_relaxation_time_1e18_per_ohm_m_s": {"300 K": 0.00088, "600 K": 0.14, "900 K": 1.1}, "undoped_conductivity_over_relaxation_time_by_axis_1e18_per_ohm_m_s": {"a": {"300 K": 0.0012, "600 K": 0.18, "900 K": 1.3}, "c": {"300 K": 0.00031, "600 K": 0.07, "900 K": 0.56}}, "undoped_carriers_of_each_sign_per_cm3": {"300 K": 6100000000000000.0, "600 K": 1.2e+18, "900 K": 1e+19}, "fermi_level_below_the_valence_band_top_eV": {"300 K": [-0.06, 0.01, 0.11, 0.33], "600 K": [-0.16, -0.07, 0.07, 0.32], "900 K": [-0.17, -0.14, 0.02, 0.3]}, "conductivity_mass_in_electron_masses": {"300 K": [0.35, 0.37, 0.47, 0.72], "600 K": [0.47, 0.48, 0.53, 0.74], "900 K": [0.56, 0.56, 0.59, 0.77]}, "seebeck_mass_in_electron_masses": {"300 K": [0.56, 0.59, 0.89, 1.0], "600 K": [0.82, 0.84, 0.96, 1.1], "900 K": [0.97, 0.98, 1.0, 1.2]}, "highest_power_factor_over_relaxation_time_1e10_W_per_m_K2_s": {"300 K": 8.2, "600 K": 22, "900 K": 37}, "doping_at_that_power_factor_per_cm3": {"300 K": 2e+20, "600 K": 3e+20, "900 K": 4e+20}, "seebeck_coefficient_at_that_power_factor_microvolt_per_K": {"300 K": 87, "600 K": 133, "900 K": 144}, "with_a_coefficient_of_at_least_100_microvolt_per_K": {"highest_power_factor_over_relaxation_time_1e10_W_per_m_K2_s": {"300 K": 7.9}, "doping_at_that_power_factor_per_cm3": {"300 K": 1e+20}, "seebeck_coefficient_at_that_power_factor_microvolt_per_K": {"300 K": 101}}, "gap_of_these_bands_eV": 0.42}, "structure": {"cell": {"a": 3.792, "c": 19.047}, "sites": [["Zr", "3a", 0, 0, 0], ["Se", "6c", 0, 0, 0.2511]], "relaxed_in": "r²SCAN+rVV10", "starting_structure": "a calculated one from the Alexandria database"}, "ground_state": {"method": "r²SCAN+rVV10", "program": "dft", "energy_above_hull_meV_per_atom": 10, "magnetic_order": "none"}, "notes_on_the_results": {"notes": ["The undoped crystal's own electrons and holes change the coefficient by 10 μV/K or more up to 10¹⁹ per cm³ at 600 K and up to 10¹⁹ at 900 K, and the second set's often at heavier doping and lower temperature too. Those values, of which some even have their sign reversed, hang on the gap, and on giving electrons and holes the same relaxation time. r²SCAN usually makes a gap too narrow. HSE06 gives these bands a gap of 0.71 eV.", "The bands have a gap of 0.42 eV, against a gap of 0.57 eV without spin–orbit coupling.", "Within 0.3 eV of their top, the valence bands have maxima at Γ (one valley) and at Γ (one valley, 0.07 eV lower).", "The undoped values hang on the gap, and the coefficient above all on the assumption that electrons and holes have the same relaxation time. At 600 and 900 K the two sets disagree even in its sign, so the bands alone don't settle it. At 300 K they hold only for a perfect crystal, since a real one's defects can outnumber so few carriers.", "The highest power factor is sought among the dopings of 10¹⁷ to 10²¹ per cm³ that give the coefficient the carriers' own sign, and leave the Fermi level within 0.5 eV of the gap. At 300 K its coefficient is under 100 μV/K in size, so the carriers' own conduction of heat would leave a poor thermoelectric.", "The remaining notes are on the crystal's structure and ground state.", "The crystal lies 10 meV per atom above another structure of this formula, one from the Materials Project in space group P-3m1.", "At its size, the gap in r²SCAN+rVV10 is typically 20 to 40% too narrow, by our tests, and can be under half the real one."]}, "run_times": {"this_property": ["r²SCAN single point, 2 runs (3 atoms): 5 s (108 k-points) and 6 s (500 k-points) on 4 vCPUs (AMD EPYC).", "r²SCAN single point with band energies, 2 runs (3 atoms, 256 k-points): 4 s (bands at 8 k-points) and 7 s (bands at 154 k-points) on 4 vCPUs (AMD EPYC).", "r²SCAN+SOC single point with band energies (3 atoms, 256 k-points, bands at 58 k-points): 10 s on 4 vCPUs (AMD EPYC).", "r²SCAN+SOC single point with band energies, 2 runs (3 atoms, 256 k-points): 7 s (bands at 151 k-points) and 8 s (bands at 147 k-points) on 16 vCPUs (AMD EPYC).", "BoltzTraP2, band interpolation and Boltzmann transport (3 atoms, 5 bands, 316 irreducible k-points): 6 s on 4 vCPUs (AMD EPYC).", "BoltzTraP2, band interpolation and search for valleys (3 atoms, 5 bands, 316 irreducible k-points): 5 s on 4 vCPUs (AMD EPYC).", "Together these used 6.9 vCPU-minutes."]}}